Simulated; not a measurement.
{"formula": "CsKNa2Li12Si4O16", "space_group": "I4/m", "property": "phonon spectrum", "method": {"name": "harmonic phonons by finite displacements in r²SCAN", "program": "The DFT code for the forces and phonopy 4.13 for the interpolation, with our own scripts for the force constants and sums", "known_error": "In our tests of r²SCAN on insulators without moments, the highest optical frequency at Γ, without any longitudinal shift, was typically 1.3% from the measured one (91 crystals) and the entropy at 298 K 1.2% (62), with nine in ten within about 6 and 4%, but one soft polar mode was 30% too low."}, "notes": ["The force constants are from frozen waves at 4 distinct wavevectors, on a superlattice that is at least 12 Å across.", "The LO–TO splitting is from Born charges and ε∞ found by perturbation theory with r²SCAN.", "The optical frequencies at Γ are without the shift of the longitudinal modes.", "The sums over the modes are given whether or not the crystal survives to each temperature, and leave out anharmonicity and thermal expansion.", "An instability between the calculated wavevectors could be missed, as could a weak one to a uniform strain.", "The Debye temperature is that of a Debye spectrum with the same mean frequency, and can lie far from the usual one, which rests on the sound waves.", "The dispersion's lines are in the reciprocal axes of the conventional cell, and run from Γ up to the wave that doubles the primitive cell. A point with * is interpolated, which is least sure for the lowest branches, and can make a real mode imaginary. At ζ = 0 the longitudinal modes have their shift for that direction. Only the lowest and the highest modes are listed, and … stands for the rest.", "Wavevectors q are in the reciprocal axes of the conventional cell. After ≡ comes the shortest equivalent one.", "The remaining notes are on the crystal's structure and ground state.", "The gap in r²SCAN is typically 20 to 30% too narrow, by our tests."], "values": {"has_imaginary_modes": false, "highest_frequency_cm-1": 1009, "optical_frequencies_at_gamma_cm-1": [57, 71, 71, 78, 105, 116, 116, 123, 132, 132, 150, 152, 158, 161, 161, 162, 168, 168, 183, 183, 187, 193, 193, 202, 209, 209, 209, 213, 226, 228, 242, 242, 244, 249, 259, 259, 267, 270, 270, 273, 298, 354, 358, 358, 370, 383, 384, 385, 385, 391, 404, 408, 410, 410, 416, 433, 433, 445, 452, 454, 454, 460, 469, 477, 480, 480, 487, 487, 490, 514, 514, 521, 527, 527, 532, 539, 543, 560, 566, 566, 575, 581, 582, 582, 592, 592, 599, 603, 619, 834, 835, 842, 842, 887, 890, 890, 897, 913, 913, 915, 915, 915, 931, 946, 946], "highest_longitudinal_frequency_at_gamma_cm-1": 1009, "frequencies_at_zone_boundary_cm-1": {"q = (1/2, 1/2, 0)": [29, 62, 63, 73, 76, 82, 84, 86, 105, 116, 131, 138, 147, 150, 151, 153, 157, 168, 173, 173, 176, 182, 182, 190, 194, 204, 207, 210, 214, 217, 217, 218, 219, 231, 240, 244, 251, 252, 264, 269, 274, 278, 292, 296, 348, 361, 369, 376, 379, 385, 390, 391, 392, 393, 403, 405, 405, 410, 418, 442, 445, 447, 454, 458, 466, 470, 476, 484, 487, 488, 492, 492, 507, 513, 514, 536, 541, 541, 541, 554, 562, 568, 577, 578, 581, 582, 591, 597, 598, 603, 604, 626, 832, 834, 842, 843, 890, 894, 900, 901, 907, 907, 915, 917, 917, 933, 952, 1007], "q = (1/2, 0, 1/2)": [52, 61, 73, 81, 91, 103, 105, 127, 127, 135, 141, 143, 145, 156, 157, 158, 168, 170, 174, 178, 179, 181, 184, 188, 189, 192, 194, 201, 207, 212, 219, 224, 226, 226, 237, 247, 253, 254, 257, 258, 261, 267, 284, 285, 357, 364, 367, 374, 383, 385, 391, 397, 402, 404, 409, 410, 416, 418, 424, 426, 451, 454, 463, 468, 470, 473, 474, 477, 483, 483, 487, 492, 496, 501, 506, 506, 540, 544, 556, 556, 559, 560, 566, 568, 577, 583, 597, 601, 603, 605, 621, 621, 839, 839, 841, 842, 881, 882, 888, 889, 902, 906, 913, 914, 940, 949, 963, 1001], "q = (0, 0, 1) ≡ (1, 0, 0)": [60, 60, 62, 74, 90, 90, 100, 104, 111, 111, 129, 133, 154, 154, 154, 154, 155, 172, 172, 173, 180, 181, 181, 192, 203, 204, 204, 204, 214, 219, 219, 220, 225, 227, 227, 240, 253, 261, 264, 264, 273, 281, 281, 287, 356, 367, 367, 372, 377, 377, 379, 392, 392, 395, 395, 398, 398, 402, 414, 448, 450, 450, 453, 453, 466, 477, 478, 478, 484, 484, 496, 513, 514, 515, 518, 541, 541, 541, 541, 544, 563, 575, 575, 578, 582, 582, 592, 593, 596, 596, 607, 630, 833, 833, 841, 842, 889, 894, 894, 894, 906, 907, 907, 920, 934, 951, 951, 995]}, "dispersion_cm-1": {"(ζ, 0, 0)": {"ζ = 0": [0, 0, 0, 57, 71, 77, 78, 105, 116, 116, 123, 132, 143, 150, 152, 158, 161, 162, "…", 915, 915, 915, 931, 946, 1009], "ζ = 1/2*": [50, 54, 57, 71, 78, 81, 84, 102, 106, 107, 119, 139, 142, 150, 155, "…", 919, 926, 936, 951, 1003], "ζ = 1": [60, 60, 62, 74, 90, 90, 100, 104, 111, 111, 129, 133, 154, 154, 154, 154, 155, 172, 172, 173, 180, 181, 181, "…", 907, 907, 920, 934, 951, 951, 995]}, "(ζ, ζ, 0)": {"ζ = 0": [0, 0, 0, 57, 71, 77, 78, 105, 116, 116, 123, 132, 143, 150, 152, 158, 161, 162, "…", 915, 915, 915, 931, 946, 1009], "ζ = 1/4*": [37, 41, 55, 67, 71, 75, 77, 100, 103, 116, 120, 132, 149, 151, 152, "…", 917, 918, 931, 949, 1008], "ζ = 1/2": [29, 62, 63, 73, 76, 82, 84, 86, 105, 116, 131, 138, 147, 150, 151, "…", 917, 917, 933, 952, 1007]}, "(0, 0, ζ)": {"ζ = 0": [0, 0, 0, 57, 71, 71, 82, 105, 116, 116, 123, 132, 132, 152, 157, 161, 161, 162, 164, 168, 168, 183, 183, "…", 915, 915, 915, 931, 946, 946, 1001], "ζ = 1/2*": [61, 61, 81, 93, 95, 95, 111, 119, 119, 129, 142, 143, 143, 155, 159, 159, 164, 169, 169, 174, 175, "…", 913, 914, 937, 960, 960, 997], "ζ = 1": [60, 60, 62, 74, 90, 90, 100, 104, 111, 111, 129, 133, 154, 154, 154, 154, 155, 172, 172, 173, 180, 181, 181, "…", 907, 907, 920, 934, 951, 951, 995]}}, "density_of_states": {"bin_width_cm-1": 100, "percent_of_modes": [6, 18, 17, 9, 17, 15, 3, 0, 7, 7, 1]}, "mean_frequency_cm-1": 422, "mean_frequency_by_element_cm-1": {"Cs": 80, "K": 160, "Na": 182, "Li": 414, "Si": 586, "O": 455}, "debye_temperature_of_the_mean_frequency_K": 809, "widest_gap_cm-1": 202, "branch_groups": [{"branches": 44, "range_cm-1": [0, 299], "kinetic_energy_percent": {"O": 43, "Li": 21, "Na": 13}}, {"branches": 48, "range_cm-1": [345, 630], "kinetic_energy_percent": {"Li": 55, "O": 39}}, {"branches": 4, "range_cm-1": [832, 844], "kinetic_energy_percent": {"O": 94}}, {"branches": 11, "range_cm-1": [881, 963], "kinetic_energy_percent": {"O": 54, "Si": 45}}, {"branches": 1, "range_cm-1": [994, 1009], "kinetic_energy_percent": {"O": 55, "Si": 42}}], "zero_point_energy_meV_per_atom": 78.4, "vibrational_free_energy_meV_per_atom": {"50 K": 78, "100 K": 77, "200 K": 69, "298 K": 55, "600 K": -23, "1000 K": -179}, "vibrational_entropy_J_per_K_mol_atoms": {"50 K": 1.1, "100 K": 4.1, "200 K": 10.9, "298 K": 17.2, "600 K": 31.4, "1000 K": 43.3}, "isochoric_heat_capacity_J_per_K_mol_atoms": {"50 K": 2.4, "100 K": 6.7, "200 K": 13.5, "298 K": 17.6, "600 K": 22.4, "1000 K": 24.0}, "isochoric_specific_heat_at_298_K_J_per_g_K": 0.945, "mean_on_site_force_constant_N_per_m": {"Cs": 66, "K": 66, "Na": 51, "Li": 80, "Si": 745, "O": 263}, "rms_displacement_along_one_axis_at_298_K_Å": {"Cs": 0.114, "K": 0.105, "Na": 0.115, "Li": 0.139, "Si": 0.072, "O": 0.101}, "rms_displacement_along_one_axis_at_0_K_Å": {"Cs": 0.043, "K": 0.055, "Na": 0.066, "Li": 0.088, "Si": 0.043, "O": 0.061}, "rms_displacement_by_axis_at_298_K_Å": {"Cs": {"c": 0.09, "perpendicular to c": 0.124}, "K": {"c": 0.095, "perpendicular to c": 0.11}, "Na": {"c": 0.114, "perpendicular to c": 0.115}, "Li": {"c": 0.102, "perpendicular to c": 0.153}, "Si": {"c": 0.072, "perpendicular to c": 0.072}, "O": {"c": 0.087, "perpendicular to c": 0.107}}}, "structure": {"cell": {"a": 10.995, "c": 6.363}, "sites": [["Cs", "2a", 0, 0, 0], ["K", "2b", 0, 0, 0.5], ["Na", "4d", 0, 0.5, 0.25], ["Li", "8h", 0.0747, 0.289, 0], ["Li", "16i", 0.1135, 0.7572, 0.2585], ["Si", "8h", 0.2142, 0.5789, 0], ["O", "8h", 0.0979, 0.6716, 0], ["O", "8h", 0.1626, 0.4383, 0], ["O", "16i", 0.0956, 0.2058, 0.2846]], "relaxed_in": "r²SCAN", "starting_structure": "a calculated one from the Materials Project"}, "ground_state": {"method": "r²SCAN", "program": "dft", "energy_above_hull_meV_per_atom": 0, "magnetic_order": "none"}, "notes_on_the_results": {"notes": ["The zone's boundary is listed only where a wave doubles the cell. The softest mode there has 39% of its kinetic energy on O, 38% on Cs and 17% on Li, and moves the atoms mostly perpendicular to c."]}, "run_times": {"this_property": ["r²SCAN single point (36 atoms, 32 k-points): 17 s on 4 vCPUs (AMD EPYC).", "r²SCAN single point, 138 runs: from 8 s (36 atoms, 32 k-points) to 24 s (72 atoms, 16 k-points) on 16 vCPUs (AMD EPYC), summing to 38 min.", "r²SCAN DFPT permittivity and Born charges with their ground state (36 atoms, 32 k-points, further k-points of its own for the field's response): 13 s on 16 vCPUs (AMD EPYC).", "phonopy, phonon spectrum and thermal properties from given force constants (36 atoms): 21 s on 4 vCPUs (AMD EPYC).", "phonopy, phonon density of states from given force constants (36 atoms): 10 s on 4 vCPUs (AMD EPYC).", "phonopy, phonon dispersion from given force constants (36 atoms): 3 s on 4 vCPUs (AMD EPYC).", "Together these used 10 vCPU-hours."]}}